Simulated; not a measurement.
{"formula": "Bi4GeSe7", "space_group": "P-3m1", "property": "Bader charges", "method": {"name": "r²SCAN+rVV10, with Bader's analysis of the density", "program": "our DFT code", "known_error": "In our tests on over 100 crystals, our DFT code's and VASP's mean charges of an element differed by 0.01 e in the median, and by about 0.3 e at most, in perchlorates, where our DFT code's match a calculation with all the electrons."}, "notes": ["Sites are numbered by element in the order of the structure's list, and are given only where an element's atoms differ by 0.05 e or more.", "A Bader charge is not an oxidation state: in a salt it's usually smaller, and in an alloy it also counts how the atoms share the space.", "Our own script averages the atoms' charges, and gives any maximum of the density on a bond between two like atoms of a non-metal or metalloid to those atoms.", "The values leave out spin–orbit coupling.", "The remaining notes are on the crystal's structure and ground state.", "The ground state's two gaps alone don't show whether spin–orbit coupling has inverted the bands.", "Without spin–orbit coupling, the gap in r²SCAN+rVV10 of a compound of Pb, Bi or Po can be far wider than the real one, as it is in PbTe and Bi₂Te₃.", "With spin–orbit coupling a gap in r²SCAN+rVV10 is usually too narrow, unless the bands are inverted, so it needn't be nearer the real one than the gap without."], "structure": {"cell": {"a": 4.114, "c": 22.829}, "sites": [["Bi", "2d", "1/3", "2/3", 0.1541], ["Bi", "2d", "1/3", "2/3", 0.4148], ["Ge", "1a", 0, 0, 0], ["Se", "1b", 0, 0, 0.5], ["Se", "2c", 0, 0, 0.2228], ["Se", "2d", "1/3", "2/3", 0.654], ["Se", "2d", "1/3", "2/3", 0.9321]], "relaxed_in": "r²SCAN+rVV10", "starting_structure": "a calculated one from the Alexandria database"}, "values": {"mean_charges_e": {"Bi": 1.09, "Ge": 0.75, "Se": -0.73}, "charges_of_unlike_sites_e": {"Se1": -0.9, "Se2": -0.65, "Se3": -0.65, "Se4": -0.81}, "mean_basin_volumes_Å3": {"Bi": 24.1, "Ge": 18.5, "Se": 31.4}}, "ground_state": {"method": "r²SCAN+rVV10", "program": "our DFT code", "energy_above_hull_meV_per_atom": 16, "magnetic_order": "none"}, "run_times": {"this_property": ["Our DFT code, r²SCAN+rVV10 single point with Bader charges (12 atoms, 144 k-points): 19 s on 4 vCPUs (AMD EPYC)."]}}